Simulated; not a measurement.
{"series": "insertion in a surface bond, as the crystal changes (reaction: InCH₃(g) + NH₂* → NH(InH(CH₃))*; face: (0001); cover of the other sites: H; other atom's group: H)", "what_changes": "the crystal", "about": "These values are gathered from the members' own records, and the series may have further members that aren't given here. A pair of members is compared in the methods that have both. The methods disagree on it if two put it in opposite orders, each by more than any stated margin, and it's otherwise too close to tell if one is within that margin. Signs are counted likewise. A percentage is null where the mean size is within the margin. Agreement between methods doesn't show that they're right.", "quantities": [{"quantity": "the barrier from the lowest earlier minimum on the surface to the saddle, in eV", "methods_and_checks": ["Plane-wave PAW DFT on slabs in the DFT code, with no zero-point terms. A learned potential proposed the structures, r²SCAN+rVV10 converged them, and any other method is a single point on those. This sort of step hasn't been checked against measurements. Where 17 of our saddles' energies from the gas were set against experiments, mostly for small molecules on silicon and metals, r²SCAN+rVV10 was off by 0.38 eV on average (70% of their mean size), and too low in 16. On the same structures the error was 0.30 eV (55%) in rev-vdW-DF2, 0.28 eV (51%) in RPBE. RPBE has no dispersion term, so can put a state that dispersion binds, as it does a large adsorbed molecule, far too high. The methods' agreement is therefore also counted without it."], "members": [{"member": "AlN, at a surface Al atom, with one top atom in four uncovered", "note": "Its own record lists a doubt.", "r²SCAN+rVV10": 2.95, "HSE06-D3(BJ)": 3.1, "rev-vdW-DF2": 2.84, "RPBE": 2.89}, {"member": "GaN, at a surface Ga atom, with one top atom in four uncovered", "note": "Its own record lists a doubt.", "r²SCAN+rVV10": 3.0, "HSE06-D3(BJ)": 3.13, "rev-vdW-DF2": 2.9, "RPBE": 2.91, "ωB97M-V": 3.31}, {"member": "InN, at a surface In atom, with one top atom in four uncovered", "note": "Its own record lists a doubt. One of its states has partly filled levels, and so no true spin state.", "r²SCAN+rVV10": 2.29, "HSE06-D3(BJ)": 2.49, "rev-vdW-DF2": 2.15, "RPBE": 2.2}], "agreement": {"margin": 0.03, "all methods but RPBE": {"on_each_member's_sign": {"agree": 3, "disagree": 0}, "on_each_pair's_order": {"agree": 2, "disagree": 0, "too_close_to_tell": 1}}, "all methods": {"on_each_member's_sign": {"agree": 3, "disagree": 0}, "on_each_pair's_order": {"agree": 2, "disagree": 0, "too_close_to_tell": 1}}, "HSE06-D3(BJ) against r²SCAN+rVV10": {"on_each_member's_sign": {"agree": 3, "disagree": 0}, "on_each_pair's_order": {"agree": 2, "disagree": 0, "too_close_to_tell": 1}, "mean_difference": 0.16, "mean_absolute_difference_as_percent_of_the_mean_size": 5.8, "mean_absolute_difference_in_changes_between_members_as_percent_of_their_mean_size": 9.9}, "rev-vdW-DF2 against r²SCAN+rVV10": {"on_each_member's_sign": {"agree": 3, "disagree": 0}, "on_each_pair's_order": {"agree": 3, "disagree": 0}, "mean_difference": -0.117, "mean_absolute_difference_as_percent_of_the_mean_size": 4.2, "mean_absolute_difference_in_changes_between_members_as_percent_of_their_mean_size": 5.6}, "RPBE against r²SCAN+rVV10": {"on_each_member's_sign": {"agree": 3, "disagree": 0}, "on_each_pair's_order": {"agree": 2, "disagree": 0, "too_close_to_tell": 1}, "mean_difference": -0.08, "mean_absolute_difference_as_percent_of_the_mean_size": 2.9, "mean_absolute_difference_in_changes_between_members_as_percent_of_their_mean_size": 4.2}}}, {"quantity": "the largest rise on the whole way from the reactants to the products, any desorption included, in eV", "methods_and_checks": ["Plane-wave PAW DFT on slabs in the DFT code, with no zero-point terms. A learned potential proposed the structures, r²SCAN+rVV10 converged them, and any other method is a single point on those. This sort of step hasn't been checked against measurements. Where 17 of our saddles' energies from the gas were set against experiments, mostly for small molecules on silicon and metals, r²SCAN+rVV10 was off by 0.38 eV on average (70% of their mean size), and too low in 16. On the same structures the error was 0.30 eV (55%) in rev-vdW-DF2, 0.28 eV (51%) in RPBE. RPBE has no dispersion term, so can put a state that dispersion binds, as it does a large adsorbed molecule, far too high. The methods' agreement is therefore also counted without it."], "members": [{"member": "AlN, at a surface Al atom, with one top atom in four uncovered", "note": "Its own record lists a doubt.", "r²SCAN+rVV10": 2.95, "HSE06-D3(BJ)": 3.1, "rev-vdW-DF2": 2.84, "RPBE": 2.89}, {"member": "GaN, at a surface Ga atom, with one top atom in four uncovered", "note": "Its own record lists a doubt.", "r²SCAN+rVV10": 3.0, "HSE06-D3(BJ)": 3.13, "rev-vdW-DF2": 2.9, "RPBE": 2.91, "ωB97M-V": 3.31}, {"member": "InN, at a surface In atom, with one top atom in four uncovered", "note": "Its own record lists a doubt. One of its states has partly filled levels, and so no true spin state.", "r²SCAN+rVV10": 2.29, "HSE06-D3(BJ)": 2.49, "rev-vdW-DF2": 2.15, "RPBE": 2.2}], "agreement": {"margin": 0.03, "all methods but RPBE": {"on_each_member's_sign": {"agree": 3, "disagree": 0}, "on_each_pair's_order": {"agree": 2, "disagree": 0, "too_close_to_tell": 1}}, "all methods": {"on_each_member's_sign": {"agree": 3, "disagree": 0}, "on_each_pair's_order": {"agree": 2, "disagree": 0, "too_close_to_tell": 1}}, "HSE06-D3(BJ) against r²SCAN+rVV10": {"on_each_member's_sign": {"agree": 3, "disagree": 0}, "on_each_pair's_order": {"agree": 2, "disagree": 0, "too_close_to_tell": 1}, "mean_difference": 0.16, "mean_absolute_difference_as_percent_of_the_mean_size": 5.8, "mean_absolute_difference_in_changes_between_members_as_percent_of_their_mean_size": 9.9}, "rev-vdW-DF2 against r²SCAN+rVV10": {"on_each_member's_sign": {"agree": 3, "disagree": 0}, "on_each_pair's_order": {"agree": 3, "disagree": 0}, "mean_difference": -0.117, "mean_absolute_difference_as_percent_of_the_mean_size": 4.2, "mean_absolute_difference_in_changes_between_members_as_percent_of_their_mean_size": 5.6}, "RPBE against r²SCAN+rVV10": {"on_each_member's_sign": {"agree": 3, "disagree": 0}, "on_each_pair's_order": {"agree": 2, "disagree": 0, "too_close_to_tell": 1}, "mean_difference": -0.08, "mean_absolute_difference_as_percent_of_the_mean_size": 2.9, "mean_absolute_difference_in_changes_between_members_as_percent_of_their_mean_size": 4.2}}}, {"quantity": "the saddle's energy from the gas, in eV", "methods_and_checks": ["Plane-wave PAW DFT on slabs in the DFT code, with no zero-point terms. A learned potential proposed the structures, r²SCAN+rVV10 converged them, and any other method is a single point on those. This sort of step hasn't been checked against measurements. Where 17 of our saddles' energies from the gas were set against experiments, mostly for small molecules on silicon and metals, r²SCAN+rVV10 was off by 0.38 eV on average (70% of their mean size), and too low in 16. On the same structures the error was 0.30 eV (55%) in rev-vdW-DF2, 0.28 eV (51%) in RPBE. RPBE has no dispersion term, so can put a state that dispersion binds, as it does a large adsorbed molecule, far too high. The methods' agreement is therefore also counted without it."], "members": [{"member": "AlN, at a surface Al atom, with one top atom in four uncovered", "note": "Its own record lists a doubt.", "r²SCAN+rVV10": 0.39, "HSE06-D3(BJ)": 0.42, "rev-vdW-DF2": 0.63, "RPBE": 1.21}, {"member": "GaN, at a surface Ga atom, with one top atom in four uncovered", "note": "Its own record lists a doubt.", "r²SCAN+rVV10": 0.24, "HSE06-D3(BJ)": 0.32, "rev-vdW-DF2": 0.57, "RPBE": 1.17, "ωB97M-V": 0.65}, {"member": "InN, at a surface In atom, with one top atom in four uncovered", "note": "Its own record lists a doubt. One of its states has partly filled levels, and so no true spin state.", "r²SCAN+rVV10": -0.35, "HSE06-D3(BJ)": -0.22, "rev-vdW-DF2": -0.08, "RPBE": 0.51}], "agreement": {"margin": 0.03, "all methods but RPBE": {"on_each_member's_sign": {"agree": 3, "disagree": 0}, "on_each_pair's_order": {"agree": 3, "disagree": 0}}, "all methods": {"on_each_member's_sign": {"agree": 2, "disagree": 1}, "on_each_pair's_order": {"agree": 3, "disagree": 0}}, "HSE06-D3(BJ) against r²SCAN+rVV10": {"on_each_member's_sign": {"agree": 3, "disagree": 0}, "on_each_pair's_order": {"agree": 3, "disagree": 0}, "mean_difference": 0.08, "mean_absolute_difference_as_percent_of_the_mean_size": 24.5, "mean_absolute_difference_in_changes_between_members_as_percent_of_their_mean_size": 13.5}, "rev-vdW-DF2 against r²SCAN+rVV10": {"on_each_member's_sign": {"agree": 3, "disagree": 0}, "on_each_pair's_order": {"agree": 3, "disagree": 0}, "mean_difference": 0.28, "mean_absolute_difference_as_percent_of_the_mean_size": 85.7, "mean_absolute_difference_in_changes_between_members_as_percent_of_their_mean_size": 12.2}, "RPBE against r²SCAN+rVV10": {"on_each_member's_sign": {"agree": 2, "disagree": 1}, "on_each_pair's_order": {"agree": 3, "disagree": 0}, "mean_difference": 0.87, "mean_absolute_difference_as_percent_of_the_mean_size": 266.3, "mean_absolute_difference_in_changes_between_members_as_percent_of_their_mean_size": 14.9}}}, {"quantity": "the adsorption energy, in eV", "methods_and_checks": ["Plane-wave PAW DFT on slabs in the DFT code, with no zero-point terms. A learned potential proposed the structures, r²SCAN+rVV10 converged them, and any other method is a single point on those. This sort of step hasn't been checked against measurements. Where 17 of our saddles' energies from the gas were set against experiments, mostly for small molecules on silicon and metals, r²SCAN+rVV10 was off by 0.38 eV on average (70% of their mean size), and too low in 16. On the same structures the error was 0.30 eV (55%) in rev-vdW-DF2, 0.28 eV (51%) in RPBE. RPBE has no dispersion term, so can put a state that dispersion binds, as it does a large adsorbed molecule, far too high. The methods' agreement is therefore also counted without it."], "members": [{"member": "AlN, at a surface Al atom, with one top atom in four uncovered", "note": "Its own record lists a doubt.", "r²SCAN+rVV10": -2.56, "HSE06-D3(BJ)": -2.68, "rev-vdW-DF2": -2.22, "RPBE": -1.68}, {"member": "GaN, at a surface Ga atom, with one top atom in four uncovered", "note": "Its own record lists a doubt. In its adsorbed state a bond of the surface's own has already changed.", "r²SCAN+rVV10": -2.76, "HSE06-D3(BJ)": -2.81, "rev-vdW-DF2": -2.33, "RPBE": -1.74, "ωB97M-V": -2.66}, {"member": "InN, at a surface In atom, with one top atom in four uncovered", "note": "Its own record lists a doubt. In its adsorbed state a bond of the surface's own has already changed. One of its states has partly filled levels, and so no true spin state.", "r²SCAN+rVV10": -2.64, "HSE06-D3(BJ)": -2.71, "rev-vdW-DF2": -2.23, "RPBE": -1.69}], "agreement": {"margin": 0.03, "all methods but RPBE": {"on_each_member's_sign": {"agree": 3, "disagree": 0}, "on_each_pair's_order": {"agree": 2, "disagree": 0, "too_close_to_tell": 1}}, "all methods": {"on_each_member's_sign": {"agree": 3, "disagree": 0}, "on_each_pair's_order": {"agree": 2, "disagree": 0, "too_close_to_tell": 1}}, "HSE06-D3(BJ) against r²SCAN+rVV10": {"on_each_member's_sign": {"agree": 3, "disagree": 0}, "on_each_pair's_order": {"agree": 2, "disagree": 0, "too_close_to_tell": 1}, "mean_difference": -0.08, "mean_absolute_difference_as_percent_of_the_mean_size": 3.0, "mean_absolute_difference_in_changes_between_members_as_percent_of_their_mean_size": 35.0}, "rev-vdW-DF2 against r²SCAN+rVV10": {"on_each_member's_sign": {"agree": 3, "disagree": 0}, "on_each_pair's_order": {"agree": 2, "disagree": 0, "too_close_to_tell": 1}, "mean_difference": 0.393, "mean_absolute_difference_as_percent_of_the_mean_size": 14.8, "mean_absolute_difference_in_changes_between_members_as_percent_of_their_mean_size": 45.0}, "RPBE against r²SCAN+rVV10": {"on_each_member's_sign": {"agree": 3, "disagree": 0}, "on_each_pair's_order": {"agree": 2, "disagree": 0, "too_close_to_tell": 1}, "mean_difference": 0.95, "mean_absolute_difference_as_percent_of_the_mean_size": 35.8, "mean_absolute_difference_in_changes_between_members_as_percent_of_their_mean_size": 70.0}}}, {"quantity": "the reaction energy, in eV", "methods_and_checks": ["Plane-wave PAW DFT on slabs in the DFT code, with no zero-point terms. A learned potential proposed the structures, r²SCAN+rVV10 converged them, and any other method is a single point on those. This sort of step hasn't been checked against measurements. Where 17 of our saddles' energies from the gas were set against experiments, mostly for small molecules on silicon and metals, r²SCAN+rVV10 was off by 0.38 eV on average (70% of their mean size), and too low in 16. On the same structures the error was 0.30 eV (55%) in rev-vdW-DF2, 0.28 eV (51%) in RPBE. RPBE has no dispersion term, so can put a state that dispersion binds, as it does a large adsorbed molecule, far too high. The methods' agreement is therefore also counted without it."], "members": [{"member": "AlN, at a surface Al atom, with one top atom in four uncovered", "note": "Its own record lists a doubt.", "r²SCAN+rVV10": -1.53, "HSE06-D3(BJ)": -1.51, "rev-vdW-DF2": -1.1, "RPBE": -0.54}, {"member": "GaN, at a surface Ga atom, with one top atom in four uncovered", "note": "Its own record lists a doubt.", "r²SCAN+rVV10": -1.55, "HSE06-D3(BJ)": -1.51, "rev-vdW-DF2": -1.1, "RPBE": -0.52, "ωB97M-V": -1.36}, {"member": "InN, at a surface In atom, with one top atom in four uncovered", "note": "Its own record lists a doubt. One of its states has partly filled levels, and so no true spin state.", "r²SCAN+rVV10": -1.06, "HSE06-D3(BJ)": -1.06, "rev-vdW-DF2": -0.65, "RPBE": -0.14}], "agreement": {"margin": 0.03, "all methods but RPBE": {"on_each_member's_sign": {"agree": 3, "disagree": 0}, "on_each_pair's_order": {"agree": 2, "disagree": 0, "too_close_to_tell": 1}}, "all methods": {"on_each_member's_sign": {"agree": 3, "disagree": 0}, "on_each_pair's_order": {"agree": 2, "disagree": 0, "too_close_to_tell": 1}}, "HSE06-D3(BJ) against r²SCAN+rVV10": {"on_each_member's_sign": {"agree": 3, "disagree": 0}, "on_each_pair's_order": {"agree": 2, "disagree": 0, "too_close_to_tell": 1}, "mean_difference": 0.02, "mean_absolute_difference_as_percent_of_the_mean_size": 1.4, "mean_absolute_difference_in_changes_between_members_as_percent_of_their_mean_size": 8.2}, "rev-vdW-DF2 against r²SCAN+rVV10": {"on_each_member's_sign": {"agree": 3, "disagree": 0}, "on_each_pair's_order": {"agree": 2, "disagree": 0, "too_close_to_tell": 1}, "mean_difference": 0.43, "mean_absolute_difference_as_percent_of_the_mean_size": 31.2, "mean_absolute_difference_in_changes_between_members_as_percent_of_their_mean_size": 8.2}, "RPBE against r²SCAN+rVV10": {"on_each_member's_sign": {"agree": 3, "disagree": 0}, "on_each_pair's_order": {"agree": 2, "disagree": 0, "too_close_to_tell": 1}, "mean_difference": 0.98, "mean_absolute_difference_as_percent_of_the_mean_size": 71.0, "mean_absolute_difference_in_changes_between_members_as_percent_of_their_mean_size": 22.4}}}]}